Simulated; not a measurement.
{"formula": "C10H9NO3", "space_group": "P-1", "property": "refractive index and optical absorption", "method": {"name": "r²SCAN+rVV10 by independent particles, moved to HSE06's gap, without excitons, local fields, phonons or spin–orbit coupling", "program": "dft", "known_error": "In our tests on three crystals of molecules or rare-gas atoms the refractive index was 6 to 9% too high, partly because their relaxed cells are denser than the measured ones."}, "notes": ["Local fields, which are strong in a molecule or a molecular ion, would lower the index most along its bonds, and can halve the birefringence, though they hardly changed a carbonate's.", "The onsets rest on HSE06's gap, which is too narrow in such crystals, and leave out excitons, which lower a real edge and so take back much of that error, or reverse it. In our two tests, that gap lay 0.3 and 0.4 eV above the measured edge of absorption.", "Coordinates of k are in the reciprocal axes of the conventional cell.", "The remaining notes are on the crystal's structure and ground state.", "In a crystal of molecules, the gap in r²SCAN+rVV10 was typically 35 to 45% narrower than by G₀W₀ in our tests."], "structure": {"cell": {"a": 5.9, "b": 7.273, "c": 10.082, "alpha": 96.87, "beta": 95.84, "gamma": 101.8}, "sites": [["C", "2i", 0.0456, 0.0142, 0.2949], ["C", "2i", 0.1093, 0.3188, 0.7592], ["C", "2i", 0.0696, 0.838, 0.2369], ["C", "2i", 0.1285, 0.7649, 0.5915], ["C", "2i", 0.1548, 0.9657, 0.648], ["C", "2i", 0.2117, 0.2063, 0.315], ["C", "2i", 0.307, 0.2985, 0.6986], ["C", "2i", 0.2815, 0.2635, 0.1818], ["C", "2i", 0.3333, 0.1208, 0.6432], ["C", "2i", 0.4436, 0.764, 0.9696], ["H", "2i", 0.09, 0.4577, 0.802], ["H", "2i", 0.1534, 0.465, 0.4261], ["H", "2i", 0.2248, 0.82, 0.1926], ["H", "2i", 0.2827, 0.8151, 0.968], ["H", "2i", 0.373, 0.2064, 0.3798], ["H", "2i", 0.4065, 0.6121, 0.9742], ["H", "2i", 0.4409, 0.4229, 0.6931], ["H", "2i", 0.4287, 0.1618, 0.9452], ["H", "2i", 0.4865, 0.1062, 0.5956], ["O", "2i", 0.1834, 0.3531, 0.1106], ["O", "2i", 0.2655, 0.6936, 0.5278], ["O", "2i", 0.4698, 0.1975, 0.1553], ["N", "2i", 0.0794, 0.329, 0.3799]], "relaxed_in": "r²SCAN+rVV10", "starting_structure": "a measured one from the Crystallography Open Database"}, "values": {"refractive_index_at_long_wavelengths": 1.74, "electronic_permittivity": 3.04, "refractive_index_at_589_nm": 1.78, "refractive_index_at_589_nm_by_polarisation": {"at 30° from c": 1.55, "at 25° from b": 1.87, "at 27° from a": 1.91}, "birefringence_at_long_wavelengths": 0.322, "birefringence_at_589_nm": 0.358, "abbe_number": 26, "onset_of_direct_absorption_at_1_per_μm_eV": 4.84, "onset_above_band_gap_eV": 0.04, "onset_of_direct_absorption_at_10_per_μm_eV": 4.85, "direct_absorption_at_589_nm_per_μm": 0, "efficiency_of_an_ideal_solar_cell_0.5_μm_thick_by_direct_absorption_percent": 0.0}, "ground_state": {"method": "r²SCAN+rVV10", "program": "dft", "energy_above_hull_meV_per_atom": 195, "magnetic_order": "none"}, "notes_on_the_results": {"notes": ["Every transition is moved up by 0.88 eV, which makes the least direct gap 4.84 eV, as in HSE06. The band gap in HSE06 is 4.80 eV, and without phonons nothing is absorbed between the two.", "The transition across r²SCAN+rVV10's least direct gap, at a point near k = (−0.16, 0.06, 0.29), is weak: its Kane energy 2|p|²/m is 0.79 eV, as a mean over polarisations. The first transition at that point whose mean Kane energy is 1 eV or more lies 0.36 eV higher. But absorption is strong just above that gap, so the transition across the least direct gap doesn't describe the edge.", "Some polarisation reaches 1 per μm at 4.84 eV, and at 5.17 eV all of them do, a spread of 0.33 eV. The first polarisation lies at 42° from a and the last at 30° from c, 87° apart.", "Up to 12 eV, the mean ε₂, smoothed by 0.1 eV, has peaks of 4.4 at 5.3 eV, 3.5 at 5.9 eV and 2.1 at 8.2 eV.", "The remaining notes are on the crystal's structure and ground state.", "Its volume ends 7% smaller than in the measured structure from which it began. The calculation leaves out thermal and zero-point expansion."]}, "run_times": {"this_property": ["HSE06 single point with band energies (46 atoms, 18 k-points, bands at 9 k-points): 39 s on 16 vCPUs (Intel Xeon).", "r²SCAN+rVV10 single point with independent-particle optics (46 atoms, 48 k-points, 24-point k-mesh for the optics, 178 bands, k·p interpolation between the k-points): 16 s on 16 vCPUs (AMD EPYC).", "r²SCAN+rVV10 single point with independent-particle optics (46 atoms, 48 k-points, 1 k-point for the optics, 68 empty bands): 20 s on 16 vCPUs (AMD EPYC).", "Together these used 20 vCPU-minutes."]}}